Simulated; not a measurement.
{"formula": "CaNTe", "space_group": "P2_1/c", "property": "Bader charges", "method": {"name": "r²SCAN+rVV10, with Bader's analysis of the density", "program": "our DFT code", "known_error": "In our tests on over 100 crystals, our DFT code's and VASP's mean charges of an element differed by 0.01 e in the median, and by about 0.3 e at most, in perchlorates, where our DFT code's match a calculation with all the electrons."}, "notes": ["A Bader charge is not an oxidation state: in a salt it's usually smaller, and in an alloy it also counts how the atoms share the space.", "Our own script averages the atoms' charges, and gives any maximum of the density on a bond between two like atoms of a non-metal or metalloid to those atoms.", "The values leave out spin–orbit coupling.", "The remaining notes are on the crystal's structure and ground state.", "The gap in r²SCAN+rVV10 is typically 20 to 30% too narrow, by our tests.", "With spin–orbit coupling a gap in r²SCAN+rVV10 is usually too narrow, so it needn't be nearer the real one than the gap without."], "structure": {"cell": {"a": 9.361, "b": 4.4, "c": 8.878, "beta": 103.75}, "sites": [["Ca", "4e", 0.1619, 0.2485, 0.4156], ["N", "4e", 0.4471, 0.0596, 0.4868], ["Te", "4e", 0.1853, 0.7498, 0.1714]], "relaxed_in": "r²SCAN+rVV10", "starting_structure": "a calculated one from the Alexandria database"}, "values": {"mean_charges_e": {"Ca": 1.49, "N": -0.07, "Te": -1.42}, "mean_basin_volumes_Å3": {"Ca": 14.8, "N": 17.5, "Te": 52.9}}, "ground_state": {"method": "r²SCAN+rVV10", "program": "our DFT code", "energy_above_hull_meV_per_atom": 102, "magnetic_order": "none"}, "notes_on_the_results": {"notes": ["The basins leave out 4% of the cell, where the density is under 0.001 electrons per bohr³."]}, "run_times": {"this_property": ["Our DFT code, r²SCAN+rVV10 single point with Bader charges (12 atoms, 100 k-points): 14 s on 16 vCPUs (AMD EPYC)."]}}